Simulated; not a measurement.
{"formula": "In4SbAs3", "space_group": "P-43m", "property": "Bader charges", "method": {"name": "r²SCAN+rVV10, with Bader's analysis of the density", "program": "our DFT code", "known_error": "In our tests on over 100 crystals, our DFT code's and VASP's mean charges of an element differed by 0.01 e in the median, and by about 0.3 e at most, in perchlorates, where our DFT code's match a calculation with all the electrons."}, "notes": ["A Bader charge is not an oxidation state: in a salt it's usually smaller, and in an alloy it also counts how the atoms share the space.", "Our own script averages the atoms' charges, and gives any maximum of the density on a bond between two like atoms of a non-metal or metalloid to those atoms.", "Electrons between the atoms, as in an electride, count as an atom's unless the density has a maximum there.", "The values leave out spin–orbit coupling."], "caution": "The crystal's structure or ground state is in some doubt; see the notes after the results.", "values": {"mean_charges_e": {"In": 0.76, "Sb": -0.56, "As": -0.82}, "mean_basin_volumes_Å3": {"In": 24.5, "Sb": 39.5, "As": 33.5}}, "structure": {"cell": {"a": 6.195}, "sites": [["In", "4e", 0.2582, 0.2582, 0.2582], ["Sb", "1a", 0, 0, 0], ["As", "3c", 0, 0.5, 0.5]], "relaxed_in": "r²SCAN+rVV10", "starting_structure": "an ordered model of a disordered alloy, made by putting other elements into a structure from the Materials Project or the Crystallography Open Database and relaxing it with the learned potential PET-OMat"}, "ground_state": {"method": "r²SCAN+rVV10", "program": "our DFT code", "energy_above_hull_meV_per_atom": 18, "magnetic_order": "none"}, "notes_on_the_results": {"notes": ["The remaining notes are on the crystal's structure and ground state.", "The ground state's bands, in r²SCAN+rVV10, touch or overlap only slightly, and that functional can close a real gap."]}, "run_times": {"this_property": ["Our DFT code, r²SCAN+rVV10 single point with Bader charges (8 atoms, 500 k-points): 16 s on 4 vCPUs (AMD EPYC)."]}}